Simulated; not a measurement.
{"what": "One Cl atom of 25 eV hits Si(100)-(2×1), with one Cl on each dimer atom, along the normal, as an ion from a plasma would", "aimed_at": "a point 0.1 Å from the highest Si atom", "series": "Other records change one of the energy, the projectile, the angle, the aim and the surface.", "method": "Born–Oppenheimer dynamics on r²SCAN forces from plane-wave PAW DFT in VASP, at a cutoff of 400 eV, with the PAW files Si_GW, H_GW and Cl_h, the Γ point, Gaussian smearing of 0.08 eV and no dipole correction. Our script moved the atoms by velocity Verlet, with a varying time step. The slab was relaxed in r²SCAN, to forces of 0.03 eV/Å, and starts at rest, with no thermal or zero-point motion. The Cl arrives as a neutral atom with 25 eV far from the surface, and stands for an ion that has been neutralised on its way in. It starts spin-polarised, and the total spin is free to change. The atoms at the slab's back are on weak springs, with friction and a mass of at least 16 daltons, so that they take up the shock as a deep solid would. Atoms over 6.1 Å to the side of the first contact have a weaker friction, which takes up what would have spread sideways, unless the projectile has touched them or they're off their sites. Spin-polarised states are tried as atoms come loose. They're also tried every 70 steps while a bond is broken. From 401 fs on, up to 32 more trials come every four steps while a recoil of B, C, N, O, S, Se, Mo or W that has been torn from its bonds has no moment, or has come back with a high spin (when a lower one is tried), and up to 20 of them every ten steps while a bond is broken and there's no spin. A torn recoil counts as loose. If a trial's state is lower, and the atom or group that gains the moment is loose, that gets the difference back as motion, having been pulled back by too high a state. Otherwise the difference is lost. Whatever comes clear of the slab is taken out of the cell, and its energy is corrected for the rest of its way by calculating it and the slab apart. The run ends 60 fs after the last atom had 1 eV or was on its way out, or at a limit of time or steps. It goes on for up to 510 fs after the hardest collision while a halogen, or a projectile heavier than He, is driven in and most of the energy is potential, since it may then rebound. This one first stopped at 401 fs, and was continued in case a displaced atom had been slow only at its turning point. If a bond has changed, an atom other than H is over 2 Å from its place, or the slab has gained or lost an atom, it's then relaxed with its back held, which is a sudden quench.", "surface": "The slab was cut from the bulk crystal, with 7 atomic layers and an H-capped back. The lowest 2 layers and their H are held. For this impact it was repeated sideways, to 2 times the area and thickened by 2.7 Å of its crystal. The cell is Si₁₄₄Cl₁₆H₃₂, over 236 Å², and 13.6 Å thick. Here only 64 atoms count as its back, and the rest are free.", "known_errors": "This is one trajectory, and no yield or mean. The first collision changes smoothly with the aim and the energy, but what leaves and what damage stays can change wholly with a shift of a few tenths of an Å, as a real surface's vibrations would bring. The surface is undamaged, where one under a plasma is soon disordered. The electrons stay in their ground state, so an ion's neutralisation energy and any heating of the electrons are left out. Along the part of its path that lies no more than 1 Å outside the slab, Lindhard and Scharff's formula puts the projectile's loss to them at 0.9 eV (4% of its energy), which is only a rough guide for so slow an atom. The usual cells' sizes and frictions were tested with the learned potential NEP89 and a ZBL repulsion, on 780 impacts of Ar at 25 to 75 eV on 13 surfaces, against cells of about 800 to 1,500 atoms, which for the amorphous ones were wider but no deeper. The projectile's fate was the same in 97%, and the energy that it kept differed by a mean 0.4% of the impact's. Where either cell lost an atom off its top, both lost as many in about 70%. The counts of broken bonds differed by 28% of their mean. This sort of impact hasn't been checked against measurements.", "depths": "Depths count down from the host's top, which is the highest atom of its own elements in the slab at rest, outside any loose molecule, and are negative above that. Bonds are judged by distance.", "first_atoms_near_the_line_of_flight_in_r²SCAN": [{"atom": "Cl", "depth_Å": -1.93, "off_the_line_by_Å": 0.75, "bonded_to": "1 Si", "its_shortest_bond_Å": 2.06, "Bader_charge_e": -0.73}, {"atom": "Si", "depth_Å": 0.0, "off_the_line_by_Å": 0.1, "bonded_to": "3 Si and 1 Cl", "its_shortest_bond_Å": 2.06, "Bader_charge_e": 0.68}, {"atom": "Si", "depth_Å": 1.21, "off_the_line_by_Å": 1.95, "bonded_to": "4 Si", "its_shortest_bond_Å": 2.35}, {"atom": "Si", "depth_Å": 4.02, "off_the_line_by_Å": 1.18, "bonded_to": "4 Si", "its_shortest_bond_Å": 2.33}], "outcome_in_r²SCAN": "The Cl stays, and once relaxed lies 2.0 Å above the host's top, bonded to 1 Si (2.06 Å). Nothing leaves within 650 fs. Once relaxed, atoms of the slab that have moved by over 1 Å: 2 Cl (the deepest began 1.9 Å above the host's top). The furthest move is 3.29 Å. Bonds between its remaining atoms that are broken: 1 Si–Si and 1 Si–Cl. New ones: 1 Si–Cl (2.08 Å).", "the_trajectory_in_r²SCAN": {"fs": 650, "steps": 286, "the_projectile's_greatest_depth_Å": -0.7, "its_closest_approaches_Å": {"Cl": 1.47, "Si": 1.89}, "falls_to_a_lower_electronic_state": ["0.08 eV at 68 fs"], "greatest_kinetic_energy_of_one_of_the_slab's_atoms_eV": {"Si": {"in_the_trajectory": 3.11, "from_a_head-on_collision_of_two_free_atoms": 24.66}, "Cl": {"in_the_trajectory": 14.35, "from_a_head-on_collision_of_two_free_atoms": 25.0}}, "where_the_energy_is_at_the_end_eV": {"the_motion_of_all_that_left": 0.0, "the_motion_of_all_that_stayed": 6.27, "potential_energy": 7.92, "taken_up_by_friction": 11.05, "lost_in_changes_of_electronic_state": 0.08, "lost_by_the_total's_error": -0.32}, "some_steps": {"columns": ["fs", "the projectile's depth, Å", "its kinetic energy, eV", "its nearest atom, Å", "the slab's kinetic energy, eV", "the potential energy, eV"], "rows": [[0.8, -5.55, 25.23, "Cl 3.69", 0.0, -0.23], [6.1, -4.92, 25.24, "Cl 3.08", 0.0, -0.24], [11.5, -4.29, 25.09, "Cl 2.47", 0.0, -0.08], [17.0, -3.66, 23.15, "Cl 1.90", 0.05, 1.82], [23.1, -3.05, 13.37, "Cl 1.48", 2.48, 9.22], [24.1, -2.96, 11.34, "Cl 1.47", 4.17, 9.57], [32.3, -2.53, 8.67, "Cl 2.05", 13.99, 2.35], [41.6, -2.16, 7.57, "Cl 2.20", 15.0, 2.46], [137.7, -0.7, 0.1, "Si 2.43", 5.25, 18.67], [254.7, -2.1, 1.11, "Si 2.07", 8.68, 11.72], [457.9, -1.87, 0.21, "Si 2.21", 5.7, 11.64], [625.9, -1.94, 0.03, "Si 1.91", 6.06, 8.48]]}}, "the_hardest_collision": {"about": "The step with the greatest force on the projectile, before anything had left. Its potential energy counts from the slab at rest and the projectile far away, and is a single point in each method on r²SCAN's structures. ", "fs": 24.1, "depth_Å": -2.96, "nearest_atom": "Cl", "distance_Å": 1.47, "r²SCAN_force_eV_per_Å": 40.2, "the_projectile's_kinetic_energy_eV": 11.34, "potential_energy_eV": {"r²SCAN": 9.57, "r²SCAN+rVV10": 9.43, "PBEsol": 8.7, "RPBE": 9.79}, "the_methods'_spread": "1.09 eV, which is 4% of the impact's energy", "potential_energy_in_tests_eV": {"r²SCAN with a cutoff of 600 eV": 9.48}}, "afterwards": {"about": "The slab was relaxed in r²SCAN to forces of 0.06 eV/Å, which can leave a few tenths of an eV of strain. The lasting energy is that of this slab over the untouched slab's and the free projectile's. The other methods' are single points on r²SCAN's structures. One k-point couples the damage to its periodic images, so each method's value includes +0.11 eV, by which a shifted 2×2 mesh changes r²SCAN's on the same structures.", "lasting_energy_eV (negative is downhill)": {"r²SCAN": -1.21, "r²SCAN+rVV10": -1.41, "PBEsol": -1.57, "RPBE": -0.58}, "methods_on_its_sign": "they agree", "starting_places_with_no_like_atom_within_1_Å": "1 Cl", "net_moment_before_and_after_μB": [0.0, 1.0], "the_projectile's_place": "-0.47 0.36 1.96", "the_furthest_moves_of_over_1_Å": ["Cl from -0.59 0.46 1.93 to -3.31 2.20 1.31", "Cl from -3.33 3.20 1.94 to -3.22 5.20 2.28"]}, "starting_structure": {"about": "36 atoms at and beneath the first contact, relaxed in r²SCAN. All places are in Cartesian Å, with x and y from the aim, and z from the host's top. The line of flight crosses x = y = 0 at z = 0.00.", "cell": [[10.872, 10.872, 0.0], [-10.872, 10.872, 0.0], [0.0, 0.0, 27.6]], "r²SCAN_gap_on_these_k-points_eV": 1.22, "atoms": ["Cl 2.11 -2.23 1.94", "Cl -3.33 3.20 1.94", "Cl 4.82 0.48 1.94", "Cl -0.61 -4.95 1.94", "Cl -0.59 0.46 1.93", "Cl 2.13 3.18 1.93", "Cl -3.31 -2.25 1.93", "Si 1.62 -1.74 0.00", "Si 4.33 0.97 0.00", "Si -1.10 -4.46 0.00", "Si -3.82 3.69 0.00", "Si -0.09 -0.03 0.00", "Si 2.62 2.68 0.00", "Si -2.81 -2.75 0.00", "Si 3.41 -0.82 -1.21", "Si 0.69 -3.54 -1.21", "Si -2.02 4.61 -1.21", "Si -4.74 1.90 -1.21", "Si 0.83 1.76 -1.21", "Si -1.89 -0.96 -1.21", "Si 3.55 4.48 -1.21", "Si -4.61 -3.67 -1.21", "Si -0.60 3.19 -2.45", "Si -3.32 0.47 -2.45", "Si 4.84 -2.25 -2.45", "Si 2.12 -4.96 -2.45", "Si 2.12 0.47 -2.69", "Si -0.59 -2.25 -2.69", "Si -1.96 1.83 -3.84", "Si 0.76 4.54 -3.84", "Si -4.67 -0.89 -3.84", "Si 0.77 -0.89 -4.02", "Si 3.48 1.82 -4.02", "Si -1.95 -3.61 -4.02", "Si -0.62 0.49 -5.29", "Si 2.15 -2.28 -5.29"]}, "run_times": ["r²SCAN relaxation in VASP (192 atoms): 1,309 s on 32 vCPUs (AMD EPYC).", "single points of a free atom or molecule in VASP, in several spin states (r²SCAN), 2 runs (1 atoms): 28 to 45 s each on 16 vCPUs (AMD EPYC).", "a leg of a r²SCAN trajectory in VASP, 17 runs (193 atoms): 3,435 to 10,090 s each on 32 vCPUs (AMD EPYC, Intel Xeon).", "r²SCAN relaxation in VASP, after an impact, 2 runs (193 atoms): 8,369 to 11,299 s each on 32 vCPUs (AMD EPYC).", "single points in VASP (r²SCAN, r²SCAN+rVV10, PBEsol, RPBE), 3 runs (192 to 193 atoms): 635 to 998 s each on 32 vCPUs (AMD EPYC, Intel Xeon).", "single points of a free atom or molecule in VASP, in several spin states (r²SCAN, r²SCAN+rVV10, PBEsol, RPBE) (1 atoms): 68 s on 16 vCPUs (AMD EPYC).", "single point in VASP (r²SCAN), 4 runs (192 to 193 atoms): 288 to 1,160 s each on 32 vCPUs (AMD EPYC, Intel Xeon).", "r²SCAN single point in VASP, with Bader's charges by critic2 (192 atoms): 836 s on 32 vCPUs (Intel Xeon)."]}